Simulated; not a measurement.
{"formula": "BaAu4Al8Si", "space_group": "P4mm", "property": "relaxed structure and formation energy", "method": {"name": "r²SCAN", "program": "our DFT code", "known_error": "On alloys and other crystals with few anions or none in our tests, it missed measured formation enthalpies by 0.05 eV per atom and volumes by 1.5% on average. Its competing phases and elements may have used one too. Put on one zero, their energies agreed within 0.13 meV per atom in nine of ten, but about one magnetic run in fifty ended in another state."}, "notes": ["A learned potential took the relaxation's first steps, and DFT finished it. No distortion of lower symmetry was looked for, except any that an order of spins or orbitals brings, so the crystal may be unstable against one.", "The values with spin–orbit coupling rest on a further run, with no atom moved. All the others leave it out. In our tests on six compounds, our DFT code and VASP differed by 0.01 eV per atom on average in the coupling's effect on the formation energy.", "The hull is built from a list of measured and predicted phases of these elements, in the same method. Most of those were relaxed by a learned potential and then loosely by DFT, which in a few left the potential's cell as it was.", "In our tests the cohesive energies of 22 transition metals missed by 0.4 eV per atom on average, and a compound carries its elements' errors in proportion.", "The states at the Fermi level are averaged over about 0.1 eV.", "A label such as Au1 counts that element's sites, in the structure's order.", "The formation energy is relative to bcc Ba, fcc Au, fcc Al and diamond Si."], "structure": {"cell": {"a": 4.329, "c": 14.441}, "sites": [["Ba", "1a", 0, 0, 0], ["Au", "1a", 0, 0, 0.2875], ["Au", "1a", 0, 0, 0.6964], ["Au", "1b", 0.5, 0.5, 0.4927], ["Au", "1b", 0.5, 0.5, 0.8991], ["Al", "2c", 0.5, 0, 0.1906], ["Al", "2c", 0.5, 0, 0.3907], ["Al", "2c", 0.5, 0, 0.5958], ["Al", "2c", 0.5, 0, 0.797], ["Si", "1b", 0.5, 0.5, 0.0853]], "relaxed_in": "r²SCAN", "before_relaxation": {"source": "a calculated one, made by putting other elements into a structure from the Materials Project or the Crystallography Open Database and relaxing it with the learned potential PET-OMat", "space_group": "P4mm", "cell": {"a": 4.373, "c": 14.412}, "sites": [["Ba", "1a", 0, 0, 0], ["Au", "1a", 0, 0, 0.2887], ["Au", "1a", 0, 0, 0.6953], ["Au", "1b", 0.5, 0.5, 0.4925], ["Au", "1b", 0.5, 0.5, 0.8992], ["Al", "2c", 0.5, 0, 0.19], ["Al", "2c", 0.5, 0, 0.3916], ["Al", "2c", 0.5, 0, 0.5942], ["Al", "2c", 0.5, 0, 0.7972], ["Si", "1b", 0.5, 0.5, 0.086]]}}, "values": {"formation_energy_eV_per_atom": -0.51, "energy_above_hull_meV_per_atom": 10, "cohesive_energy_eV_per_atom": 4.02, "band_gap_eV": 0.0, "states_at_fermi_level_per_eV_per_atom": 0.26, "unenhanced_sommerfeld_coefficient_mJ_per_K2_per_mol_of_atoms": 0.62, "density_g_per_cm3": 7.17, "volume_Å3_per_atom": 19.33, "magnetic_order": "none", "formation_energy_with_spin_orbit_eV_per_atom": -0.545, "band_gap_with_spin_orbit_eV": 0.0, "states_at_fermi_level_with_spin_orbit_per_eV_per_atom": 0.25, "dimensions_of_bonding": 3, "is_polar": true, "nearest_neighbours_Å": {"Au–Al": 2.58, "Al–Si": 2.65, "Ba–Si": 3.3}, "neighbours": {"Ba": "4 Si at 3.30 Å, 4 Au at 3.39 Å and 8 Al (4 at 3.50 and 4 at 3.64 Å)", "Au1, Au2 and Au3": "8 Al at 2.58 to 2.63 Å [cube]", "Au4": "4 Al at 2.62 Å, 1 Si at 2.69 Å and 4 Ba at 3.39 Å", "Al1": "2 Au at 2.58 Å, 2 Si at 2.65 Å, 5 Al (1 at 2.89 and 4 at 3.06 Å) and 2 Ba at 3.50 Å", "Al2 and Al3": "4 Au at 2.61 to 2.63 Å and 6 Al at 2.89 to 3.06 Å", "Al4": "4 Au (2 at 2.61 and 2 at 2.62 Å), 5 Al (1 at 2.91 and 4 at 3.06 Å) and 2 Ba at 3.64 Å", "Si": "4 Al at 2.65 Å, 1 Au at 2.69 Å and 4 Ba at 3.30 Å"}, "lowest_mixture_of_other_formulas": [{"formula": "AuAl2", "space_group": "Fm-3m", "share_of_atoms": 0.729, "formation_energy_eV_per_atom": -0.483, "structure_is_from": "the Materials Project"}, {"formula": "BaAu2Al4", "space_group": "Pnma", "share_of_atoms": 0.1, "formation_energy_eV_per_atom": -0.553, "structure_is_from": "Alexandria"}, {"formula": "BaAlSi", "space_group": "P-6m2", "share_of_atoms": 0.086, "formation_energy_eV_per_atom": -0.469, "structure_is_from": "the Materials Project"}, {"formula": "Ba2AuSi3", "space_group": "Fddd", "share_of_atoms": 0.086, "formation_energy_eV_per_atom": -0.658, "structure_is_by_analogy": true}], "energy_above_that_mixture_meV_per_atom": -6}, "notes_on_the_results": {"notes": ["The crystal lies 10 meV per atom above another structure of this formula, one built by analogy with a form of SmAu₄Al₈Si, in space group I4/mmm. That structure has a formation energy of −0.520 eV per atom and 19.3 Å³ per atom, and is listed with 28 atoms in its primitive cell. On its own mesh of k-points, that structure's gap is zero in r²SCAN.", "No moments survive from a start with parallel spins."]}, "run_times": {"relaxation_and_ground_state": ["The learned potential PET-MAD, first guess at the structure, which DFT may not use (14 atoms): 13 s on 4 vCPUs (AMD EPYC).", "Our DFT code, r²SCAN single point, 4 runs (14 atoms): from 15 s (128 k-points, light settings) to 32 s (324 k-points) on 4 vCPUs (AMD EPYC), summing to 97 s.", "Our DFT code, r²SCAN relaxation, 2 runs (14 atoms, 5 steps): 13 s (144 k-points) and 16 s (324 k-points) on 16 vCPUs (AMD EPYC).", "Our DFT code, r²SCAN single point with band energies (14 atoms, 243 k-points, bands at 102 k-points): 18 s on 16 vCPUs (AMD EPYC).", "Our DFT code, r²SCAN single point with density of states (14 atoms, 98 k-points, 784-point k-mesh for the density of states): 16 s on 16 vCPUs (AMD EPYC).", "Our DFT code, r²SCAN+SOC single point with density of states (14 atoms, 98 k-points, 784-point k-mesh for the density of states): 56 s on 16 vCPUs (AMD EPYC).", "Together these used 39 vCPU-minutes."]}}